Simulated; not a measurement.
{"formula": "Sr2NiIr3Sb4", "space_group": "P-4m2", "property": "electric field gradients and quadrupole couplings", "method": {"name": "r²SCAN", "program": "our DFT code", "known_error": "These runs use's own PAW data, which differ from the ground state's."}, "notes": ["The gradients are for atoms at rest. Vzz is the tensor's principal value of largest size. A coupling is the size of eQVzz/h, for the isotope's tabulated quadrupole moment Q (Stone, IAEA, INDC(NDS)-0833, 2021). A site's number counts its element's sites in the structure's order.", "Spin–orbit coupling is left out, which can move the gradients at and beside Ir and Sb. In our tests it moved some heavy elements' by next to nothing, and Bi's in Bi₂Se₃ by over half."], "caution": "Some of these results are doubtful; see the notes after them.", "structure": {"cell": {"a": 4.608, "c": 10.366}, "sites": [["Sr", "2g", 0, 0.5, 0.2461], ["Ni", "1a", 0, 0, 0], ["Ir", "1b", 0.5, 0.5, 0], ["Ir", "2g", 0, 0.5, 0.6226], ["Sb", "1c", 0.5, 0.5, 0.5], ["Sb", "1d", 0, 0, 0.5], ["Sb", "2g", 0, 0.5, 0.8766]], "relaxed_in": "r²SCAN", "starting_structure": "a calculated one from the Alexandria database"}, "values": {"sites": {"Sr": {"Vzz_1e21_V_per_m2": -1.5, "asymmetry": 0.95, "isotope": "87Sr", "quadrupole_coupling_size_MHz": 11.1, "highest_NQR_line_MHz": 1.7}, "Ni": {"Vzz_1e21_V_per_m2": 0.41, "asymmetry": 0.0, "isotope": "61Ni", "quadrupole_coupling_size_MHz": 1.61, "highest_NQR_line_MHz": 0.805}, "Ir1": {"Vzz_1e21_V_per_m2": 1.92, "asymmetry": 0.0, "Vzz_axis": "along c", "isotope": "191Ir", "quadrupole_coupling_size_MHz": 37.9, "highest_NQR_line_MHz": 19.0}, "Ir2": {"Vzz_1e21_V_per_m2": -6.06, "asymmetry": 0.25, "Vzz_axis": "along c (towards a neighbouring Sb)", "isotope": "191Ir", "quadrupole_coupling_size_MHz": 120, "highest_NQR_line_MHz": 60.4}, "Sb1": {"Vzz_1e21_V_per_m2": -13.9, "asymmetry": 0.0, "isotope": "121Sb", "quadrupole_coupling_size_MHz": 182, "highest_NQR_line_MHz": 54.6}, "Sb2": {"Vzz_1e21_V_per_m2": -14.1, "asymmetry": 0.0, "isotope": "121Sb", "quadrupole_coupling_size_MHz": 185, "highest_NQR_line_MHz": 55.5}, "Sb3": {"Vzz_1e21_V_per_m2": 2.02, "asymmetry": 0.0, "isotope": "121Sb", "quadrupole_coupling_size_MHz": 26.5, "highest_NQR_line_MHz": 7.95}}}, "ground_state": {"method": "r²SCAN", "program": "our DFT code", "energy_above_hull_meV_per_atom": 40, "magnetic_order": "none"}, "notes_on_the_results": {"notes": ["At Ir1, a coarser mesh of k-points changes the gradient by 13%.", "By Löwdin's projections in our DFT code, Ir1's d orbitals hold 8.30 electrons, and dxy + dx²−y² − (dxz + dyz)/2 − dz² is −0.14, with z along the axis of Vzz; Ir2's d orbitals hold 8.26 electrons, and dxy + dx²−y² − (dxz + dyz)/2 − dz² is −0.15, with z along the axis of Vzz. These counts move charge from anions to cations, so they compare only between sites with like neighbours, and to about 0.03 electron. A positive imbalance makes Vzz more positive, but uneven p orbitals, which aren't counted, often outweigh it.", "The gradient at Ir1 and Ir2 is less sure than the known error says.", "The gradient at Ni is less sure than the known error says. In our repeats of gradients over 0.3 × 10²¹ V/m² that passed our other checks, our DFT code's and VASP's sizes differed by over a quarter at 17 of 48 sites of Ni, against 4% of the sites of most other elements.", "At Sr, Ni, Sb1, Sb2 and Sb3, a coarser mesh of k-points may change the gradient by up to a quarter, or by 0.04 × 10²¹ V/m² where it is small.", "Where the asymmetry is near 1, Vzz's sign and axis say little."]}, "run_times": {"this_property": ["Our DFT code, r²SCAN single point with electric field gradients (10 atoms, 1,800 k-points): 2.2 min on 4 vCPUs (Intel Xeon).", "Our DFT code, r²SCAN single point with electric field gradients on a coarser k-mesh as a check (10 atoms, 864 k-points): 66 s on 4 vCPUs (Intel Xeon).", "Our DFT code, r²SCAN single point (10 atoms, 384 k-points): 45 s on 4 vCPUs (AMD EPYC).", "Together these used 16 vCPU-minutes."]}}